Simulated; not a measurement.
{"step": "HF* → F* + H*", "face": "Ir(211)", "about": "Part of a network of reactions for the thermal atomic layer deposition of Ir on itself. The slab was cut from the crystal at rev-vdW-DF2's lattice (a = 3.859 Å), and is 8.5 Å thick, with its lowest 50% of atoms held. It has (111) terraces three atoms wide, between (100) steps. In rev-vdW-DF2's tests of this slab with Cl, CO and an adatom, a finer k-mesh than the energies' moved an energy of adsorption by up to 0.008 eV (0.4%), a wider cell (where the site was the same) by 0.009 eV (0.5%), and more held layers by 0.02 eV (1.2%), where the percentages are of those energies' mean size.", "method": "Plane-wave PAW DFT in our DFT code. rev-vdW-DF2 made the structures and vibrations, from starts that learned potentials proposed, and r²SCAN+rVV10, optB88-vdW and RPBE are single points on those structures. optB88-vdW is close kin to rev-vdW-DF2, so their agreement shows little, and RPBE has no dispersion, so it binds large fragments too weakly. A star marks what is adsorbed. Each fragment is alone in its cell on a clean face, where a film that grows is crowded and rough. Energies are electronic, with no zero-point energy unless they say so. The slab is Ir72, with its lowest 36 atoms held, in a cell of 1.09 nm² by 25 Å, with a dipole correction. Its k-mesh is 2×2 shifted for structures and 3×3 shifted for energies, which are extrapolated from a Gaussian smearing of 0.2 eV. Each energy had a search for lower electronic states. rev-vdW-DF2's also tested for a magnet, and the other methods have spin only where it found one. Wavenumbers are with the slab held still, so by the reduced mass the stretch of a bond to one of its atoms is too low, by up to about half where that atom is much the lighter. Reactants and products are each at their lowest found, and apart, from runs that aren't among those timed here. Free molecules and solids were relaxed in rev-vdW-DF2 too, in cells and meshes of their own, and each method has one cutoff for them and the slab. Atoms count as bonded within 1.22 times the sum of their covalent radii plus 0.1 Å, and hollows of different stacking aren't told apart.", "search": "The learned potential PET-MAD began 18 scans and 40 guesses with the bonds half made, and refined the lowest, which it also tried at 24 other places. Another learned potential climbed from 32 copies of the lowest tops. DFT tried 4 of the lowest paths, and a lower one may exist. Moves between sites and conformers are taken to be faster than the step. One calculator jumped between all these structures, which is the likely cause of any warning on its trajectory's energy.", "known_errors": ["Against 15 barriers of small molecules on Ru, Rh, Ir and NiAl, derived from measurements (three are those of functionals that match molecular beams, one of them RPBE), the mean absolute error was 0.41 eV (46% of the mean size) in rev-vdW-DF2, 0.50 (55%) in r²SCAN+rVV10, 0.35 (39%) in optB88-vdW and 0.16 (18%) in RPBE. On average rev-vdW-DF2 put the 7 from the gas 0.56 eV (77%) too low, the 5 splittings on the surface 0.29 eV (31%) too low and the 3 recombinations 0.28 eV (22%) too high. In rev-vdW-DF2, 29 differences between them of over 0.2 eV (0.87 on average) were 58% off, and 86% had the right sign. So rev-vdW-DF2 missed our pass mark (0.2 eV and 25%, with differences under 50% off and 85% right in sign). RPBE met it. Trends between faces are barely tested. No measured case had a halogen, a precursor or a large ligand, or was on Mo or a silicide.", "A random 162 steps were searched again on PET-MAD alone, about three times as hard and from another seed. In rev-vdW-DF2 its top was over 0.1 eV lower (about 14% of a typical barrier) in 24, and that much higher in 11. Only 10 of the lower ones were converged saddles that lead to the products, and those were at most 0.5 eV lower.", "As a test of the program alone, VASP made r²SCAN+rVV10 single points on the same structures for 1099 steps of smaller fragments without spin. Its barriers differed from our DFT code's by a mean 0.004 eV (0.6% of their mean size), and by at most 0.03."], "outcome": "The top is a saddle that was converged on DFT's forces, with a negative curvature along its mode. DFT relaxations from its two sides gave the structures before and after it. Those could stop at 0.05 eV/Å, so either may be a shelf and no true minimum.", "top_above_the_reactants_eV": {"rev-vdW-DF2": 0.32, "r²SCAN+rVV10": 0.32, "optB88-vdW": 0.34, "RPBE": 0.38, "range": "0.06 eV, 18% of their mean size (0.02 eV without RPBE)"}, "top_above_the_free_molecule_eV": {"rev-vdW-DF2": 0.04, "r²SCAN+rVV10": -0.07, "optB88-vdW": 0.05, "RPBE": 0.35, "range": "0.42 eV, 329% of their mean size (0.12 eV without RPBE)", "signs": "differ"}, "reaction_energy_eV": {"rev-vdW-DF2": -0.85, "r²SCAN+rVV10": -1.05, "optB88-vdW": -0.84, "RPBE": -0.73, "range": "0.32 eV, 37% of their mean size (0.21 eV without RPBE)", "signs": "agree"}, "rates": {"about": "By transition-state theory, at kT/h over the highest in free energy of the top and the two sides, with no tunnelling, diffusion or count of equivalent paths. Where two fragments meet, a constant is per site, and is to be multiplied by both coverages. The adsorbate's atoms vibrate harmonically on a rigid slab, with imaginary modes and those under 50 cm⁻¹ raised to that, which understates the entropy of what is loosely bound.", "°C": [200, 300, 400], "forward": {"rev-vdW-DF2_zero_point_change_to_the_top_eV": -0.14, "rev-vdW-DF2_prefactor_over_the_top_at_300_°C_per_s": "8.2e+11", "log10_rate_constant_per_s": {"rev-vdW-DF2": [10.0, 10.3, 10.6], "r²SCAN+rVV10": [9.9, 10.3, 10.5], "optB88-vdW": [9.8, 10.1, 10.4], "RPBE": [9.4, 9.8, 10.1], "range": [0.6, 0.5, 0.5], "range_without_RPBE": [0.2, 0.2, 0.2]}}, "backward": {"rev-vdW-DF2_zero_point_change_to_the_top_eV": -0.08, "rev-vdW-DF2_prefactor_over_the_top_at_300_°C_per_s": "1.8e+13", "log10_rate_constant_per_s": {"rev-vdW-DF2": [1.5, 3.6, 5.1], "r²SCAN+rVV10": [-0.6, 1.9, 3.6], "optB88-vdW": [1.4, 3.5, 5.0], "RPBE": [2.2, 4.2, 5.6], "range": [2.8, 2.3, 2.0], "range_without_RPBE": [2.1, 1.7, 1.5]}}, "from_the_gas": {"about": "Of an ideal gas that is trapped at every collision, and then either leaves or takes this step, on 15 sites a nm².", "collisions_per_site_and_s_at_10_Pa": [18000.0, 16000.0, 15000.0], "log10_chance_per_collision": {"rev-vdW-DF2": [-1.4, -1.4, -1.4], "r²SCAN+rVV10": [-0.4, -0.6, -0.7], "optB88-vdW": [-1.4, -1.5, -1.5], "RPBE": [-4.7, -4.1, -3.8], "range": [4.3, 3.5, 3.1], "range_without_RPBE": [1.0, 0.9, 0.8]}}}, "in_rev-vdW-DF2": {"apart": {"HF*": "no bond to the slab", "F*": "F to 2 Ir", "H*": "H to 2 Ir"}, "along_the_path": {"before": {"eV_against_the_top_on_the_structures_mesh": -0.25, "parting_F1–H2_Å": 0.96, "bonded": "no bond to the slab"}, "top": {"eV_against_the_top_on_the_structures_mesh": 0.0, "parting_F1–H2_Å": 1.25, "bonded": "F to 1 Ir; H to 1 Ir"}, "after": {"eV_against_the_top_on_the_structures_mesh": -0.89, "parting_F1–H2_Å": 3.23, "bonded": "F to 1 Ir; H to 1 Ir"}}, "at_the_top": {"bonds_to_the_slab_Å": {"F1–Ir(s)": [2.15], "H2–Ir(s)": [1.83]}, "own_bonds_Å": {"F1–H2": 1.25}, "bader_charge_e": -0.26, "bader_charges_e": {"F1": -0.59, "H2": 0.34}, "work_function_eV": {"clean": 5.53, "with_it": 5.84}, "d_band_centre_of_the_bonded_atoms_when_clean_eV": -1.9, "largest_move_of_a_slab_atom_Å": 0.05, "wavenumbers_cm-1": "1001i 50 192 413 592 940", "structure_Å": "F1 0.00 0.00 2.06; H2 0.80 -0.76 1.48; Ir(s) -0.72 0.06 0.04; Ir(s) 1.36 -1.72 0.02"}}, "notes": ["No barrier was sought between the gas and its adsorbed state."], "run_times": ["a search for a fragment's poses with the learned potential PET-MAD (74 atoms): 125 s on 16 vCPUs (AMD EPYC).", "a search for a step's saddles with the learned potential PET-MAD (74 atoms): 857 s on 16 vCPUs (AMD EPYC).", "rev-vdW-DF2 search for a saddle and its ends in our DFT code, with the learned potential PET-MAD choosing the steps, 2 runs (74 atoms): 834 to 1,952 s each on 16 vCPUs (Intel Xeon).", "rev-vdW-DF2 relaxation of a slab in our DFT code (72 atoms): 37 s on 16 vCPUs (AMD EPYC).", "rev-vdW-DF2 single point on a slab in our DFT code, with a search for lower electronic states, 3 runs (72 to 74 atoms): 23 to 386 s each on 16 vCPUs (AMD EPYC).", "r²SCAN+rVV10 single point on a slab in our DFT code, with a search for lower electronic states, 2 runs (72 to 74 atoms): 120 to 179 s each on 16 vCPUs (AMD EPYC).", "optB88-vdW single point on a slab in our DFT code, with a search for lower electronic states, 2 runs (72 to 74 atoms): 48 to 75 s each on 16 vCPUs (AMD EPYC, Intel Xeon).", "RPBE single point on a slab in our DFT code, with a search for lower electronic states, 2 runs (72 to 74 atoms): 37 to 72 s each on 16 vCPUs (AMD EPYC, Intel Xeon).", "searches for saddles and their ends with a learned potential, and not DFT (74 atoms): 17 s on one shared H100.", "rev-vdW-DF2 force constants of an adsorbate by finite differences in our DFT code (74 atoms): 204 s on 16 vCPUs (AMD EPYC)."]}